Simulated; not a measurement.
{"formula": "AgAsSe2", "space_group": "R-3m", "property": "relaxed structure and ground state", "method": {"name": "MS2", "program": "VASP 6.6.1", "in_general": "The crystal is relaxed with density functional theory in VASP, a plane-wave PAW code, using MS2, a meta-GGA functional, with spin. DFT starts from a learned potential's guess (PET-MAD or PET-OMat) where that lies near the starting structure, and from the starting structure too where the guess goes far. A few collinear magnetic orders are tried wherever a moment survives, and the relaxation keeps the starting symmetry unless such an order lowers it. All this is at 0 K, for perfectly ordered crystals, without zero-point energy, spin–orbit coupling, a Hubbard U or long-range dispersion forces. VASP gives the energies, forces and stresses, and our own optimiser moves the atoms and the cell, with the stress corrected for the finite cutoff. In our tests, runs on one structure settled in states up to 0.17 eV per atom apart, and volumes were up to 8% too small."}, "values": {"volume_Å3_per_atom": 20.81, "density_g_per_cm3": 6.8, "formation_energy_eV_per_atom": -0.034, "band_gap_eV": 0.0, "magnetic_order": "none"}, "structure": {"cell": {"a": 3.868, "c": 19.269}, "sites": [["Ag", "3a", 0, 0, 0], ["As", "3b", 0, 0, 0.5], ["Se", "6c", 0, 0, 0.2462]], "relaxed_in": "MS2", "starting_structure": "a measured one from the Crystallography Open Database", "before_relaxation": {"space_group": "R-3m", "cell": {"a": 3.915, "c": 20.376}, "sites": [["Ag", "3a", 0, 0, 0], ["As", "3b", 0, 0, 0.5], ["Se", "6c", 0, 0, 0.24]]}}, "measured": ["Measured at an unlisted temperature: a = 3.915 Å and c = 20.376 Å (Izvestiya Vysshikh Uchebnykh Zavedenii, Khimiya i Khimicheskaya Tekhnologiya 28, 7, 1985; COD 1509200). The relaxed volume is 7.7% smaller. In the measured cell, the relaxed fractional coordinates put every atom within 0.13 Å of its measured place."], "notes_on_the_results": {"notes": ["Relaxed AgAsSe₂: space group R-3m, 4 atoms in the primitive cell, 20.81 Å³ per atom, 6.80 g/cm³", "Neighbours: Ag has 6 Se at 2.79 Å [AgSe₆ octahedron]. As has 6 Se at 2.71 Å [AsSe₆ octahedron]. Se has 3 As at 2.71 Å and 3 Ag at 2.79 Å. The shortest Ag–Ag distance is 3.87 Å.", "Formation energy: −0.034 eV per atom, from fcc Ag (space group Fm-3m), grey As (space group R-3m) and trigonal Se (space group P3_121).", "Magnetism: no moments. No lower state came from starting with parallel spins.", "Band gap (MS2): none, as the valence and conduction bands overlap, by at least 0.05 eV. The density of states at the Fermi level, averaged over about 0.1 eV, is 0.06 per eV per atom."]}, "run_times": {"this_calculation": ["VASP, MS2 single point, 3 runs (4 atoms, light settings): from 34 s (256 k-points) to 64 s (256 k-points, spin-polarised) on 4 vCPUs (Intel Xeon), summing to 2.3 min.", "The learned potential PET-OMat, finite-difference Hessian to precondition DFT's relaxation, 3 runs (4 atoms): 8 to 12 s each on 4 vCPUs (AMD EPYC), summing to 30 s.", "VASP, MS2 relaxation, 2 runs (4 atoms, 3 steps): 2.0 min (108 k-points) and 2.4 min (256 k-points) on 4 vCPUs (AMD EPYC).", "VASP, MS2 relaxation (4 atoms, 1,372 k-points, 3 steps): 4.0 min on 16 vCPUs (Intel Xeon).", "VASP, MS2 single point with band energies (4 atoms, 500 k-points, bands at 726 k-points): 21 min on 4 vCPUs (AMD EPYC).", "Together these used 2.9 vCPU-hours."]}}